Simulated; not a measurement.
{"formula": "CsTi3Si2O(PO4)6", "space_group": "C2/c", "property": "band gap and magnetic moments under pressure", "method": {"name": "r²SCAN+U (U = 1.4 eV on Ti), from cells of slightly less and more volume with the shape and atoms relaxed, at 0 K", "program": "dft", "known_error": "In our tests of r²SCAN on nine mostly stiff crystals without moments, the gap's dE/d ln V was on average 1.0 eV from the measured one and its dE/dP 7 meV per GPa, though a soft crystal's error per GPa can be many times that, and those tests say nothing of a magnet's slopes."}, "notes": ["The remaining notes are on the crystal's structure and ground state.", "r²SCAN+U can choose the wrong magnetic order, or give one to a crystal that really has none.", "A U can give moments to a compound with one d electron that really has none, as it does the metal SrVO₃, and VO₂, whose ions really pair.", "With a U, an order of the d orbitals can distort a crystal far more than it really does."], "caution": "The crystal's structure or ground state is in some doubt; see the notes after the results.", "values": {"gap_slope_with_pressure_meV_per_GPa": null, "gap_slope_with_log_volume_eV": null, "least_direct_gap_slope_with_log_volume_eV": null, "log_moment_slope_with_log_volume": null, "hydrostatic_bulk_modulus_GPa": null}, "structure": {"cell": {"a": 8.218, "b": 14.246, "c": 17.65, "beta": 90.5}, "sites": [["Cs", "4e", 0, 0.3358, 0.25], ["Ti", "4e", 0, 0.6657, 0.25], ["Ti", "8f", 0.0004, 0.3332, 0.4808], ["Si", "8f", 0.0014, 0.0002, 0.5898], ["P", "8f", 0.1424, 0.4757, 0.6086], ["P", "8f", 0.1447, 0.1919, 0.6088], ["P", "8f", 0.2173, 0.1673, 0.1083], ["O", "4a", 0, 0, 0], ["O", "8f", 0.026, 0.2224, 0.5463], ["O", "8f", 0.0384, 0.4411, 0.0826], ["O", "8f", 0.0683, 0.0991, 0.122], ["O", "8f", 0.0861, 0.4412, 0.6841], ["O", "8f", 0.1177, 0.0829, 0.6218], ["O", "8f", 0.1213, 0.2377, 0.6841], ["O", "8f", 0.1445, 0.2612, 0.0839], ["O", "8f", 0.1542, 0.4014, 0.5464], ["O", "8f", 0.1789, 0.298, 0.417], ["O", "8f", 0.1791, 0.3758, 0.9539], ["O", "8f", 0.1801, 0.0163, 0.878], ["O", "8f", 0.1988, 0.3229, 0.8161]], "relaxed_in": "r²SCAN+U (U = 1.4 eV on Ti)", "starting_structure": "a measured one from the Crystallography Open Database"}, "ground_state": {"method": "r²SCAN+U", "program": "dft", "energy_above_hull_meV_per_atom": 0, "band_gap_eV": 0.61, "magnetic_order": "ferromagnetic", "kind_of_order_is_decided_in_this_method": false}, "notes_on_the_results": {"notes": ["Under pressure the cell's shape doesn't follow smoothly, so the numbers that follow may be far off, and don't count as results. With 2% less and more volume (steps of 0.02 in ln V), and the shape and atoms relaxed, in the same magnetic order, the pressure changes by +3.87 and −2.20 GPa, which is a bulk modulus of 152 GPa. Each 1% of volume changes a by 0.54%, b by 0.34% and c by 0.11%, and the angles too. The r²SCAN+U gap changes by −10 meV when squeezed and by +79 meV when stretched. Those make no single slope. The squeezed side alone gives a dE/d ln V of 0.50 eV and the stretched side 3.93, and neither counts as a result. The least direct gap changes by −10 meV when squeezed and by +78 meV when stretched. Those make no single slope. The squeezed side alone gives a dE/d ln V of 0.49 eV and the stretched side 3.92, and neither counts as a result. The moments are too weak for a slope, at 0.030 μB per atom. From the squeezed cell to the stretched one, the integral of the spin density's size is 0.030, 0.030 and 0.030 μB per atom.", "The remaining notes are on the crystal's structure and ground state.", "The crystal's relaxation began in space group P-31c with 74 atoms in the primitive cell, and didn't keep that symmetry.", "The magnetic order is undecided, since the lowest states are too close to rank with confidence."]}, "run_times": {"this_property": ["r²SCAN+U relaxation in a fixed cell, 3 runs (148 atoms, 24 k-points, spin-polarised): from 10 min (2 steps) to 26 min (6 steps) on 16 vCPUs (Intel Xeon), summing to 59 min.", "r²SCAN+U relaxation in a fixed cell, 8 runs (148 atoms, 24 k-points, spin-polarised): from 11 min (7 steps) to 23 min (10 steps) on 32 vCPUs, summing to 2.3 h.", "r²SCAN+U single point, 3 runs (74 atoms, 50 k-points, spin-polarised): 2.6 to 5.7 min each on 16 vCPUs (Intel Xeon), summing to 11 min.", "r²SCAN+U single point with band energies, 3 runs (74 atoms, 50 k-points, spin-polarised): from 3.4 min to 7.5 min (both of those: bands at 50 k-points) on 16 vCPUs (Intel Xeon), summing to 15 min.", "Together these used 97 vCPU-hours."]}}